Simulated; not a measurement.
{"formula": "CeTe3", "space_group": "Cmcm", "property": "a calculation that gave no result", "of": "sound speeds, the Debye temperature, and rough estimates of the thermal conductivity", "method": {"name": "Christoffel's equation for sound, starting from the crystal as relaxed in SCAN", "program": "VASP 6.6.1", "in_general": "The elastic constants, from strained cells in the ground state's own method, give the speeds and the Debye temperature. Cahill's model gives the conductivity of a glass, and Slack's formula a rough one for the crystal, with no scattering calculated and the anharmonicity guessed from Poisson's ratio. In our test on 51 measured crystals, with r²SCAN's elastic constants, Slack's was typically off by a factor of 2.6, either way. The ground state's own program gives the stresses. Our own scripts fit the elastic constants to them, and apply the published formulas."}, "notes": ["Its times may leave out other runs that it had begun."], "structure": {"cell": {"a": 4.393, "b": 26.255, "c": 4.395}, "sites": [["Ce", "4c", 0, 0.1689, 0.25], ["Te", "4c", 0, 0.2951, 0.25], ["Te", "4c", 0, 0.5736, 0.25], ["Te", "4c", 0, 0.9266, 0.25]], "relaxed_in": "SCAN", "starting_structure": "a calculated one from the Materials Project"}, "notes_on_the_results": {"notes": ["It was stopped before it finished."]}, "run_times": {"this_calculation": ["VASP, SCAN single point (8 atoms, 384 k-points, spin-polarised, light settings): 16 min on 16 vCPUs (AMD EPYC).", "The learned potential PET-OMat, finite-difference Hessian to precondition DFT's relaxation, 4 runs: from 9 s (8 atoms) to 13 s (32 atoms) on 4 vCPUs, summing to 43 s.", "VASP, SCAN relaxation, 2 runs (32 atoms, spin-polarised, 4 steps): 3.8 h (18 k-points) and 5.0 h (24 k-points) on 32 vCPUs (AMD EPYC).", "VASP, SCAN relaxation, 2 runs (8 atoms, 432 k-points, spin-polarised): 47 min (5 steps) and 2.1 h (7 steps) on 16 vCPUs (Intel Xeon).", "VASP, SCAN relaxation, unfinished (32 atoms, 108 k-points, spin-polarised): 5.0 h on 32 vCPUs (AMD EPYC).", "Together these used 492 vCPU-hours."]}}